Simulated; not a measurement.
{"formula": "NiIr2S4", "space_group": "Fd-3m", "property": "Bader charges", "method": {"name": "r²SCAN, with Bader's analysis of the density", "program": "our DFT code", "known_error": "In our tests on over 100 crystals, our DFT code's and VASP's mean charges of an element differed by 0.01 e in the median, and by about 0.3 e at most, in perchlorates, where our DFT code's match a calculation with all the electrons."}, "notes": ["A Bader charge is not an oxidation state: in a salt it's usually smaller, and in an alloy it also counts how the atoms share the space.", "Our own script averages the atoms' charges, and gives any maximum of the density on a bond between two like atoms of a non-metal or metalloid to those atoms.", "Electrons between the atoms, as in an electride, count as an atom's unless the density has a maximum there.", "The values leave out spin–orbit coupling.", "The remaining notes are on the crystal's structure and ground state.", "Without a U, r²SCAN can turn an insulating sulfide or selenide with moments into a metal, as r²SCAN did GaV₄S₈ in our tests, though most such metals had no gap in HSE06 either.", "r²SCAN can give a metal moments that are too large, or that the real one lacks, and can choose the wrong order."], "caution": "The crystal's structure or ground state is in some doubt; see the notes after the results.", "values": {"mean_charges_e": {"Ni": 0.6, "Ir": 0.62, "S": -0.46}, "mean_basin_volumes_Å3": {"Ni": 13.7, "Ir": 15.0, "S": 18.2}}, "structure": {"origin_choice": 2, "cell": {"a": 9.769}, "sites": [["Ni", "8a", 0.125, 0.125, 0.125], ["Ir", "16d", 0.5, 0.5, 0.5], ["S", "32e", 0.2576, 0.2576, 0.2576]], "relaxed_in": "r²SCAN", "starting_structure": "a calculated one from the Open Quantum Materials Database"}, "ground_state": {"method": "r²SCAN", "program": "our DFT code", "energy_above_hull_meV_per_atom": 18, "magnetic_order": "antiferromagnetic"}, "notes_on_the_results": {"notes": ["The remaining notes are on the crystal's structure and ground state.", "In its magnetic order, a distortion strains the crystal by up to 0.4% and shifts atoms by up to 0.02 Å, which is averaged out in the structure that is given."]}, "run_times": {"this_property": ["Our DFT code, r²SCAN single point with Bader charges (28 atoms, 256 k-points, spin-polarised): 60 s on 16 vCPUs (AMD EPYC)."]}}